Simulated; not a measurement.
{"formula": "Mo2Ir2PtB5", "space_group": "Imm2", "property": "Bader charges", "method": {"name": "r²SCAN, with Bader's analysis of the density", "program": "our DFT code", "known_error": "In our tests on over 100 crystals, our DFT code's and VASP's mean charges of an element differed by 0.01 e in the median, and by about 0.3 e at most, in perchlorates, where our DFT code's match a calculation with all the electrons."}, "notes": ["Sites are numbered by element in the order of the structure's list, and are given only where an element's atoms differ by 0.05 e or more.", "A Bader charge is not an oxidation state: in a salt it's usually smaller, and in an alloy it also counts how the atoms share the space.", "Our own script averages the atoms' charges, and gives any maximum of the density on a bond between two like atoms of a non-metal or metalloid to those atoms.", "Electrons between the atoms, as in an electride, count as an atom's unless the density has a maximum there.", "The values leave out spin–orbit coupling."], "structure": {"cell": {"a": 2.888, "b": 15.761, "c": 4.717}, "sites": [["Mo", "4d", 0, 0.3465, 0], ["Ir", "4d", 0, 0.0951, 0.0032], ["Pt", "2a", 0, 0, 0.502], ["B", "2b", 0, 0.5, 0.6404], ["B", "4d", 0, 0.2204, 0.8022], ["B", "4d", 0, 0.2211, 0.2003]], "relaxed_in": "r²SCAN", "starting_structure": "a calculated one, made by putting other elements into a structure from the Materials Project or the Crystallography Open Database and relaxing it with the learned potential PET-OMat"}, "values": {"mean_charges_e": {"Mo": 1.1, "Ir": -0.43, "Pt": -0.64, "B": -0.14}, "charges_of_unlike_sites_e": {"B1": 0.27, "B2": -0.25, "B3": -0.23}, "mean_basin_volumes_Å3": {"Mo": 11.7, "Ir": 16.3, "Pt": 17.1, "B": 6.8}}, "ground_state": {"method": "r²SCAN", "program": "our DFT code", "energy_above_hull_meV_per_atom": 17, "magnetic_order": "none"}, "run_times": {"this_property": ["Our DFT code, r²SCAN single point with Bader charges (10 atoms, 972 k-points): 92 s on 4 vCPUs (Intel Xeon)."]}}